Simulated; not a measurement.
{"formula": "ScRhGe", "space_group": "P4/nmm", "property": "optical response and colour of a metal", "method": {"name": "r²SCAN", "program": "dft", "known_error": "In our tests on 21 metals, its reflectance near 633 nm missed the measured one by 4 percentage points in the median, but by 19 to 28 in copper, TiN and AuAl₂, and in an earlier test by 38 in VN."}, "notes": ["The spectrum is that of independent particles, without local fields or spin–orbit coupling. The free electrons' damping isn't calculated, but taken as 0.1 eV. The transitions between bands are smeared by 0.1 eV, and their lifetimes, which would smooth peaks and dips, are left out.", "A reflectance is a flat surface's at normal incidence, and the colour is that of its mirror reflection in daylight. They and ε are means over polarisations. The film is free-standing and has that mean ε, and the sunlight is AM1.5G. The sphere is far smaller than the wavelength, and a value for a range is a mean over photon energy. The dip is the lowest clear local minimum from 390 to 750 nm, and its place is only rough.", "The lowest plasmon is taken as the first energy at which ε₁ rises through zero with an ε₂ under 2, or under 5 if that zero is sharp. The strongest peak of energy loss can lie far higher. Over 8 eV ε₁ often grazes zero, so the plasmon can be many eV wide, and another zero could have counted. Its energy hasn't been tested against measurement."], "caution": "The crystal's structure or ground state is in some doubt; see the notes after the results.", "values": {"unscreened_plasma_energy_of_free_electrons_eV": 3.12, "least_unscreened_plasma_energy_over_polarisations_eV": 2.77, "polarisation_of_plasmon_and_onset": "along c", "lowest_plasmon_eV": 15.48, "interband_onset_eV": null, "reflectance_percent": {"450 nm": 47, "550 nm": 51, "633 nm": 44, "650 nm": 43}, "permittivity_at_633_nm": {"ε1": 11, "ε2": 17}, "dip_in_reflectance": {"wavelength_nm": 720, "reflectance_percent": 40}, "interband_ε2": {"0.5 eV": 45, "0.75 eV": 33, "1 eV": 25, "1.25 eV": 25, "1.5 eV": 17, "2 eV": 18, "3 eV": 12, "5 eV": 9.0}, "colour_CIELAB": {"L*": 76, "a*": -5, "b*": 2, "C*": 5}, "sunlight_absorbed_by_an_opaque_piece_percent": 48, "daylight_through_a_10_nm_film_percent": 21, "width_of_hyperbolic_range_eV": 0.0, "absorption_of_a_small_sphere_in_water_um2_per_um3": {"400 to 700 nm": 13, "700 to 1350 nm": 6.9}, "mean_interband_ε2_from_800_to_2500_nm": 28}, "structure": {"origin_choice": 2, "cell": {"a": 4.014, "c": 6.464}, "sites": [["Sc", "2c", 0.25, 0.25, 0.3105], ["Rh", "2a", 0.75, 0.25, 0], ["Ge", "2c", 0.25, 0.25, 0.7588]], "relaxed_in": "r²SCAN", "starting_structure": "a guess, made by putting other elements into a known structure and scaling its cell"}, "ground_state": {"method": "r²SCAN", "program": "dft", "energy_above_hull_meV_per_atom": 102, "magnetic_order": "none"}, "notes_on_the_results": {"notes": ["The free electrons' plasma energy is 3.12 eV (2.8 across c and 3.7 along c). The plasmon is given for light polarised along c, where the crystal conducts best. That polarisation's ε₁ first rises through zero at 1.62 eV, but with an ε₂ of 6.0 that is too damped to count as a plasmon. The lowest zero that is sharp, or has little loss, is the plasmon at 15.48 eV.", "Up to 8 eV, the mean ε₂ of the transitions between bands has a local peak of 22 at 2.3 eV. For light polarised along c, the ε₂ of the transitions between bands is already over 1 at 0.3 eV, the lowest energy that is looked at, so no onset is given. A clear window, in which it stays under 1 just above the plasmon, is looked for only where the plasmon lies under 5 eV.", "At 633 nm, by axis, ε is 12 + 20i across c and 9.1 + 9.3i along c. Depending on the polarisation, it reflects 49% across c and 36% along c, a contrast of 13 points.", "Between 0.5 and 5 eV, a small sphere of it in water absorbs with its most prominent peak at 1.56 eV, where its cross-section for each volume is 13 μm² per μm³ and ε is −2.3 + 6.4i for the polarisation that absorbs most. By 5 eV that cross-section has risen further, to 57. The sphere's plasmon needs ε₁ near −3.5 and a small ε₂.", "From 0.46 eV to 1.62 eV, ε₁ is negative for one polarisation and positive for another, and that is the widest of several such stretches. But to count as hyperbolic it has to be larger in size than ε₂ in both, and no such range is 0.05 eV wide. Within that stretch it comes nearest at 1.13 eV, where ε is 15 + 27i across c and −14 + 24i along c.", "The remaining notes are on the crystal's structure and ground state.", "The crystal's relaxation moved far from the starting structure.", "The crystal lies 102 meV per atom above another structure of this formula, one from the Materials Project in space group P-62m."]}, "run_times": {"this_property": ["r²SCAN single point with independent-particle optics (6 atoms, 576 k-points, 96 bands, k·p interpolation between the k-points): 94 s on 4 vCPUs (Intel Xeon)."]}}